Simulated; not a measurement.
{"formula": "HoTe3", "space_group": "Cmcm", "property": "band gap", "method": {"name": "HSE06, without phonons or spin–orbit coupling", "program": "our DFT code", "known_error": "In our tests HSE06 closed several narrow gaps, of up to 0.3 eV, and an optical one of 0.75 eV. A zero can also be false where the real crystal has a lower symmetry."}, "notes": ["The calculation keeps the crystal's symmetry, so it could miss a gap that needs orbitals or charges to order, or atoms to pair.", "The remaining notes are on the crystal's structure and ground state.", "Ho is calculated as trivalent, with its 4f electrons held in the core, so their moment and levels are left out. Its PAW file is pslibrary's, regenerated with an added f projector that was set by agreement with VASP.", "The ground state's values with spin–orbit coupling are our DFT code's without it, plus the changes that VASP finds in r²SCAN, since our DFT code can't add it with our PAW files that hold 4f electrons in the core."], "values": {"band_gap_eV": 0.0}, "structure": {"cell": {"a": 4.255, "b": 25.567, "c": 4.351}, "sites": [["Ho", "4c", 0, 0.1703, 0.25], ["Te", "4c", 0, 0.2941, 0.25], ["Te", "4c", 0, 0.5731, 0.25], ["Te", "4c", 0, 0.9267, 0.25]], "relaxed_in": "r²SCAN+rVV10", "starting_structure": "a measured one from the Crystallography Open Database"}, "ground_state": {"method": "r²SCAN+rVV10", "program": "our DFT code", "energy_above_hull_meV_per_atom": 0, "band_gap_eV": 0.0, "band_gap_with_spin_orbit_eV": 0.0, "magnetic_order_without_4f_moments": "none"}, "run_times": {"this_property": ["Our DFT code, HSE06 single point with band energies (8 atoms, 100 k-points, bands at 10 k-points): 5.7 min on 16 vCPUs (AMD EPYC)."]}}